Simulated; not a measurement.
{"formula": "YAu", "space_group": "Pnma", "property": "optical response and colour of a metal", "method": {"name": "r²SCAN", "program": "dft", "known_error": "In our tests on 21 metals, its reflectance near 633 nm missed the measured one by 4 percentage points in the median, but by 19 to 28 in copper, TiN and AuAl₂, and in an earlier test by 38 in VN."}, "notes": ["The spectrum is that of independent particles, without local fields or spin–orbit coupling. The free electrons' damping isn't calculated, but taken as 0.1 eV. The transitions between bands are smeared by 0.1 eV, and their lifetimes, which would smooth peaks and dips, are left out.", "A reflectance is a flat surface's at normal incidence, and the colour is that of its mirror reflection in daylight. They and ε are means over polarisations. The film is free-standing and has that mean ε, and the sunlight is AM1.5G. The sphere is far smaller than the wavelength, and a value for a range is a mean over photon energy. The dip is the lowest clear local minimum from 390 to 750 nm, and its place is only rough.", "r²SCAN puts the filled d bands of Au too high, so any transitions from them begin too low, in a true metal by some tenths of an eV.", "The lowest plasmon is taken as the first energy at which ε₁ rises through zero with an ε₂ under 2, or under 5 if that zero is sharp. The strongest peak of energy loss can lie far higher. Over 8 eV ε₁ often grazes zero, so the plasmon can be many eV wide, and another zero could have counted. Its energy hasn't been tested against measurement."], "structure": {"cell": {"a": 7.189, "b": 4.7, "c": 5.638}, "sites": [["Y", "4c", 0.1872, 0.25, 0.1509], ["Au", "4c", 0.0397, 0.25, 0.6558]], "relaxed_in": "r²SCAN", "starting_structure": "a calculated one from the Alexandria database"}, "values": {"unscreened_plasma_energy_of_free_electrons_eV": 3.13, "least_unscreened_plasma_energy_over_polarisations_eV": 2.79, "polarisation_of_plasmon_and_onset": "along a", "lowest_plasmon_eV": 12.24, "interband_onset_eV": null, "reflectance_percent": {"450 nm": 46, "550 nm": 52, "633 nm": 56, "650 nm": 57}, "permittivity_at_633_nm": {"ε1": -5.4, "ε2": 13}, "dip_in_reflectance": {"wavelength_nm": 400, "reflectance_percent": 33}, "interband_ε2": {"0.5 eV": 68, "0.75 eV": 44, "1 eV": 34, "1.25 eV": 26, "1.5 eV": 20, "2 eV": 13, "3 eV": 6.1, "5 eV": 5.3}, "plasmonic_quality_−ε1/ε2_at_633_nm": 0.41, "colour_CIELAB": {"L*": 77, "a*": 0, "b*": 8, "C*": 8}, "sunlight_absorbed_by_an_opaque_piece_percent": 41, "daylight_through_a_10_nm_film_percent": 37, "width_of_hyperbolic_range_eV": 0.0, "absorption_of_a_small_sphere_in_water_um2_per_um3": {"400 to 700 nm": 27, "700 to 1350 nm": 6.3}, "mean_interband_ε2_from_800_to_2500_nm": 36}, "ground_state": {"method": "r²SCAN", "program": "dft", "energy_above_hull_meV_per_atom": 10, "magnetic_order": "none"}, "notes_on_the_results": {"notes": ["The free electrons' plasma energy is 3.13 eV (3.4 along a, 3.2 along b and 2.8 along c). The plasmon is given for light polarised along a, where the crystal conducts best. That polarisation's ε₁ first rises through zero at 3.82 eV, but with an ε₂ of 3.8 that is too damped to count as a plasmon. With such a loss a zero counts only if its width is under a fifth of its energy, and this one's width is 1.13 eV. The lowest zero that is sharp, or has little loss, is the plasmon at 12.24 eV. By axis, the lowest plasmons are: none under 8 eV (a zero at 3.82 eV is too damped) along a, none under 8 eV (a zero at 2.26 eV is too damped) along b and 4.22 eV (a zero at 0.76 eV is too damped) along c.", "Up to 8 eV, the mean ε₂ of the transitions between bands has local peaks of 8.6 at 3.4 eV, 7.1 at 4.5 eV and 7.6 at 5.9 eV. For light polarised along a, the ε₂ of the transitions between bands is already over 1 at 0.3 eV, the lowest energy that is looked at, so no onset is given. A clear window, in which it stays under 1 just above the plasmon, is looked for only where the plasmon lies under 5 eV.", "At 633 nm, by axis, ε is −6.4 + 16i along a, −2.5 + 9.7i along b and −7.4 + 15i along c. Depending on the polarisation, it reflects 59% along a, 48% along b and 61% along c, a contrast of 13 points.", "Between 0.5 and 5 eV, a small sphere of it in water absorbs with its most prominent peak at 3.92 eV, where its cross-section for each volume is 56 μm² per μm³ and ε is −2.7 + 4.9i for the polarisation that absorbs most. The sphere's plasmon needs ε₁ near −3.5 and a small ε₂.", "From 2.26 eV to 4.22 eV, ε₁ is negative for one polarisation and positive for another, and that is the widest of several such stretches. But to count as hyperbolic it has to be larger in size than ε₂ in both, and no such range is 0.05 eV wide. Within that stretch it comes nearest at 2.88 eV, where ε is −2.4 + 4.9i along a, 3.4 + 7.2i along b and −2.0 + 6.0i along c.", "The remaining notes are on the crystal's structure and ground state.", "The crystal lies 10 meV per atom above another structure of this formula, one from the Materials Project in space group Cmcm."]}, "run_times": {"this_property": ["r²SCAN single point with independent-particle optics (8 atoms, 320 k-points, 160-point k-mesh for the optics, 136 bands, k·p interpolation between the k-points): 3.3 min on 4 vCPUs (Intel Xeon)."]}}